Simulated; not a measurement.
{"formula": "Cs3Mn4P12O36", "space_group": "Cm", "property": "band gap", "method": {"name": "HSE06, without phonons or spin–orbit coupling", "program": "dft", "known_error": "In our tests on 44 magnetic insulators of 3d metals, HSE06 missed the measured gap, mostly an edge of absorption, by 0.7 eV on average, and was usually too wide."}, "notes": ["The least direct gap is taken within one spin.", "HSE06 can hold up moments and open a false gap in a compound that is really a metal, as many with one d electron or a mixed valence are.", "Coordinates of k are in the reciprocal axes of the conventional cell.", "The remaining notes are on the crystal's structure and ground state.", "r²SCAN+U can choose the wrong magnetic order, or give one to a crystal that really has none.", "With a U, an order of the d orbitals can distort a crystal far more than it really does."], "caution": "The crystal's structure or ground state is in some doubt; see the notes after the results.", "structure": {"cell": {"a": 16.317, "b": 10.042, "c": 12.505, "beta": 127.51}, "sites": [["Cs", "2a", 0, 0, 0], ["Cs", "4b", 0.004, 0.2151, 0.4985], ["Mn", "2a", 0.212, 0, 0.9118], ["Mn", "2a", 0.2487, 0, 0.4261], ["Mn", "2a", 0.7496, 0, 0.5739], ["Mn", "2a", 0.7986, 0, 0.0918], ["P", "2a", 0.245, 0, 0.6843], ["P", "2a", 0.3335, 0, 0.2203], ["P", "2a", 0.668, 0, 0.7673], ["P", "2a", 0.7715, 0, 0.3344], ["P", "4b", 0.1036, 0.2923, 0.8709], ["P", "4b", 0.13, 0.2937, 0.3002], ["P", "4b", 0.3769, 0.2098, 0.7021], ["P", "4b", 0.4064, 0.2019, 0.1261], ["O", "2a", 0.1784, 0, 0.5343], ["O", "2a", 0.1841, 0, 0.7394], ["O", "2a", 0.2313, 0, 0.0794], ["O", "2a", 0.3303, 0, 0.3358], ["O", "2a", 0.6521, 0, 0.6369], ["O", "2a", 0.7732, 0, 0.8977], ["O", "2a", 0.8288, 0, 0.483], ["O", "2a", 0.8362, 0, 0.2872], ["O", "4b", 0.0167, 0.3417, 0.1698], ["O", "4b", 0.1019, 0.1476, 0.8398], ["O", "4b", 0.103, 0.3745, 0.7596], ["O", "4b", 0.1437, 0.1496, 0.2873], ["O", "4b", 0.1473, 0.3442, 0.4246], ["O", "4b", 0.1825, 0.3443, 0.008], ["O", "4b", 0.1964, 0.3746, 0.2668], ["O", "4b", 0.318, 0.1252, 0.7465], ["O", "4b", 0.3265, 0.1442, 0.9903], ["O", "4b", 0.3544, 0.1543, 0.5761], ["O", "4b", 0.3583, 0.3521, 0.7125], ["O", "4b", 0.4, 0.1247, 0.2353], ["O", "4b", 0.41, 0.3461, 0.1535], ["O", "4b", 0.4926, 0.1712, 0.8299]], "relaxed_in": "r²SCAN+U (U = 1.7 eV on Mn)", "starting_structure": "a measured one from the Crystallography Open Database"}, "values": {"band_gap_eV": 1.52, "gap_type": "indirect, but nearly direct", "valence_top_at": "zone-boundary point k = (0.5, 0.5, 0)", "conduction_bottom_at": "zone-boundary point k = (1, 0, −0.5)", "least_direct_gap_eV": 1.53, "least_direct_gap_at": "zone-boundary point k = (1, 0, 0)", "sizes_of_the_largest_moments_within_atomic_spheres_μB": {"Mn": 4.29}}, "ground_state": {"method": "r²SCAN+U", "program": "dft", "energy_above_hull_meV_per_atom": 0, "band_gap_eV": 0.26, "magnetic_order": "ferrimagnetic", "kind_of_order_is_decided_in_this_method": false}, "notes_on_the_results": {"notes": ["Both edges belong to the majority spin.", "The remaining notes are on the crystal's structure and ground state.", "The crystal's relaxation began in space group C2/m with 55 atoms in the primitive cell, and didn't keep that symmetry.", "The magnetic order is undecided, since the runs disagree on how the lowest states rank.", "Against the structure on which the magnetic orders were first compared, the lowest one's relaxation shifts atoms by up to 0.18 Å."]}, "run_times": {"this_property": ["HSE06 single point with band energies, 2 runs (55 atoms, 12 k-points, spin-polarised): 2.0 min (bands at 3 k-points) and 2.5 min (bands at 5 k-points) on 32 vCPUs (AMD EPYC)."]}}